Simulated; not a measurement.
{"property": "capture of carriers at a defect's level", "host": "monoclinic HfO₂", "formula": "HfO2", "space_group": "P2_1/c", "defect": "Ba on a site of Hf next to S on a site of O", "symbol": "Ba_Hf–S_O", "level": "(0/-1)", "lies_on": "site 2 of O's 2 kinds (3 Hf at a mean 2.08 Å in the crystal)", "method": "Every value is calculated by DFT, and not measured, in our plane-wave PAW DFT code. Each is under its method's name: the screened hybrid HSE06; DD-r²SCAN, which is r²SCAN with a share of 1/ε∞ = 0.22 of unscreened exact exchange; the middle-range hybrid HISS; or plain r²SCAN, whose gap is too narrow. The cell has 144 sites, on r²SCAN's lattice, with one mean-value k-point and smooth cutoffs centred on 510 eV (HSE06 and HISS) and 540 eV (DD-r²SCAN and r²SCAN). Each charge's start came from a search of many sites, shapes and spins in r²SCAN and HSE06, on an earlier build. HSE06 relaxed those starts. To find two states that a downhill path joins, one charge's structure is then given the other charge and relaxed. Each method relaxed both states at those spins, and followed each along the line through the minima, with closed shells kept unpolarised. Lower electronic states were searched for at both minima's structures, and not at the other points. The points take a looser SCF tolerance than the default, which moved a test's energy by under 0.2 meV. Where the carrier leaves its orbital on the defect, the difference of the two curves is extended as a straight line. Levels have Kumagai and Oba's correction (Phys. Rev. B 89, 195205), and count from that method's own band edges. The ions beyond the cell are added, as a second vibration that a point charge displaces, to the relaxation energies, Huang–Rhys factors, light, barriers and cross-sections. Cross-sections follow Alkauskas, Yan and Van de Walle (Phys. Rev. B 90, 075202), on each method's anharmonic curves. All take HSE06's electron–phonon coupling with the bands within 26 meV of the edge, uncorrected for the cell's charge, and a point charge's Sommerfeld factor at HSE06's harmonic mean mass. That analysis is by our own code. There is no spin–orbit coupling, dispersion term, vibrational entropy or narrowing of the gap by vibrations.", "lab_check": {"result": "This kind missed most of the marks that were set before it was compared with measurements. Only its levels passed. The figures are HSE06's, mostly for Si, Ge and GaN, and no gate oxide or silicon nitride was checked.", "levels": "Passed in HSE06 and DD-r²SCAN, and missed in the other two. 55 of 57 were found, and missed by 0.13 eV on average (10% of the gap), and by up to 0.67. DD-r²SCAN's missed by 0.13, HISS's by 0.18 and r²SCAN's by 0.28. Differences within a host missed by 0.14 eV, which is 90% of their mean size, though those over 0.2 eV had the right sign in 93% of pairs. The only three in oxides (Ga₂O₃ and ZnO) were all about 0.4 eV too shallow (34 to 71% of their depth). HSE06's gaps of GaN and AlN are 8% too narrow, and the other hybrids' 5 to 16% too wide. Oxides' gaps may be further off.", "relaxation_energies": "Missed. 20 were too large by 0.17 eV on average (53% of the measured mean), as an offset and not a factor, and the other hybrids' were larger still. In GaN about 0.07 eV of that comes from how the measured ones are defined. Changes within a host were good to 28%, and those over 0.1 eV had the right sign in 96% of pairs. Ten phonon energies were 37% too low, largely as they leave out the ions beyond the cell.", "light": "Missed. All 16 energies were too low, by 0.45 eV on average (17%; DD-r²SCAN's missed by 12% and HISS's by 11%) and by up to 1.3 in ZnO, though changes over 0.2 eV within a host all had the right sign. Ten widths in GaN were within 11% on average, but their order was unreliable.", "cross_sections": "Missed badly. 30 of 44 got a value. The 16 that release under three times their relaxation energy were off by a median factor of 10, and by up to 10⁵. The other 14 were off by a median factor of about 6,000, and by up to 10¹⁰ or more, nearly all too low, as were all 7 at attractive centres.", "barriers": "Missed. The cross-sections' own had a value for only 11, which missed by 0.02 eV on average, or as much as their size. Of the 16 classical barriers on the curves, 8 were under 0.1 eV, and the rest were 0.12 to 2.3 eV. So a high barrier or a small cross-section here doesn't show that the real capture is slow."}, "known_error": "A random sample, of 69 levels of 25 defects, was repeated in HSE06 in a cell about twice as large, at one k-point. In gaps over 2 eV the levels moved by 0.3% of the gap on average, the relaxation energies by 1.5% of their mean and the barriers by 5% of theirs. In narrower gaps those were 1.3%, 7% and 27%, the last mostly in a few cases. Cross-sections typically moved under twofold, but at worst by over 10⁵ (in Ge). By the later, fuller set of those repeats, about one in nine distances between the minima, and one in seven Huang–Rhys factors, moved by 10% or more. Searching 26 crossings in all coordinates changed their barriers by about 20% of their mean, and lowered 5 by over 0.1 eV. In a small cell, VASP's HSE06 repeated 172 sums of the two relaxation energies to 0.3% of their mean in the wider gaps, and to 0.5% in the narrower. In one more it ended in another electronic state, and was 55% higher. A barrier that rests on an extended curve is rough. Searching 61 defects again, with three times the random moves, found a lower state at 7 of their 183 stable charges (4%).", "definitions": "Q is the mass-weighted distance along the straight line from the higher charge's minimum (x = 0) to the lower's (x = 1). A charge's relaxation energy is its energy at the other's structure above its own minimum. Its phonon energy is from the cell's curvature along Q about that minimum, and its Huang–Rhys factor counts the phonons in its relaxation. A barrier on the curves is the least classical energy at which the two states meet, with the carrier at its band's edge. Tunnelling or a crossing off the line can make a real activation energy far lower, and a repulsive centre's field adds to it. Marcus's is (released − λ)²/4λ, for the mean relaxation energy λ, where the two are within twofold. A capture is inverted if it releases more than the final charge's relaxation energy. Light's energies are vertical ones, between the level and that band's edge. They're given where they lie in the gap and both charges keep the carrier on the defect, and don't show that it glows. A width is at half height, for a Gaussian. It takes one vibration along the line for all those in the cell, and so is narrower than they would give wherever soft and stiff ones both take part. A cross-section is for direct capture by many phonons alone, into one final structure, and is the coefficient over √(3kT/m), with the density-of-states mass. It leaves out capture through excited or hydrogen-like states, other vibrations, Auger capture and light, so a real one can be far larger. The carrier is taken to be in its band, though many oxides trap holes by themselves. A host's atom between the sites, with an empty site beside it, has sometimes just swung aside by about 1 Å, with its bonds whole. A small v is a vacancy.", "notes_with_values_in_HSE06_unless_they_name_another_method": ["In this host HSE06 traps a hole with no defect, about 0.11 eV from its band's edge. So a defect binds one only by as much as its level is deeper than that.", "Some of these results are doubtful; see the notes after them."], "band_gap_eV": {"HSE06": 5.72, "DD-r²SCAN": 6.58, "HISS": 6.58, "r²SCAN": 4.59}, "level_above_valence_band_eV": {"HSE06": 3.43, "DD-r²SCAN": 3.79, "HISS": 4.06, "r²SCAN": 2.5}, "distance_between_the_minima_u½Å": {"HSE06": 4.53, "DD-r²SCAN": 4.61, "HISS": 4.64, "r²SCAN": 4.68}, "longest_move_of_an_atom_Å": {"HSE06": 0.45, "DD-r²SCAN": 0.45, "HISS": 0.45, "r²SCAN": 0.46}, "part_of_each_relaxation_energy_from_ions_beyond_the_cell_eV": 0.28, "states": [{"charge": 0, "net_spin_μB": 0, "structure_in_HSE06": "One Ba lies on a 7-fold site of Hf, with 6 O at 2.31 to 2.61 Å and 1 S at 2.72 Å. One S lies between the sites, with 1 O at 1.66 Å, 4 Hf at 2.42 to 3.10 Å and 1 Ba at 2.72 Å. A 3-fold site of O is empty, 2.06 Å from the Ba and 1.28 Å from the S. Those two atoms are 2.72 Å apart.", "relaxation_energy_eV": {"HSE06": 2.38, "DD-r²SCAN": 2.48, "HISS": 2.7, "r²SCAN": 2.02}, "phonon_energy_meV": {"HSE06": 45, "DD-r²SCAN": 45, "HISS": 47, "r²SCAN": 42}, "Huang_Rhys_factor": {"HSE06": 50.0, "DD-r²SCAN": 52.0, "HISS": 55.0, "r²SCAN": 44.0}}, {"charge": -1, "net_spin_μB": 1, "structure_in_HSE06": "One Ba lies 0.33 Å from a 7-fold site of Hf, with 6 O at 2.32 to 2.65 Å and 1 S at 2.66 Å. One S lies between the sites, with 5 O at 2.29 to 2.86 Å, 3 Hf at 2.41 to 2.86 Å and 1 Ba at 2.66 Å. A 3-fold site of O is empty, 2.21 Å from the Ba and 1.07 Å from the S. Those two atoms are 2.66 Å apart.", "relaxation_is_a_rough_one_from_an_extended_curve_in": "r²SCAN", "relaxation_energy_eV": {"HSE06": 2.25, "DD-r²SCAN": 2.38, "HISS": 2.46, "r²SCAN": 2.3}, "phonon_energy_meV": {"HSE06": 27, "DD-r²SCAN": 27, "HISS": 27, "r²SCAN": 25}, "Huang_Rhys_factor": {"HSE06": 77.0, "DD-r²SCAN": 82.0, "HISS": 85.0, "r²SCAN": 84.0}}], "electron_capture": {"reaction": "Ba_Hf–S_O(0) + e⁻ → Ba_Hf–S_O(-1)", "centre": "neutral", "energy_released_eV": {"HSE06": 2.29, "DD-r²SCAN": 2.79, "HISS": 2.51, "r²SCAN": 2.08}, "barrier_rests_on_an_extended_curve_in": "HSE06, DD-r²SCAN, HISS and r²SCAN", "barrier_on_the_curves_eV": {"HSE06": 0.0, "DD-r²SCAN": 0.01, "HISS": 0.0, "r²SCAN": 0.01}, "Marcus's_barrier_eV": {"HSE06": 0.0, "DD-r²SCAN": 0.01, "HISS": 0.0, "r²SCAN": 0.0}, "emitted_light_eV": {"DD-r²SCAN": 0.41, "HISS": 0.05}, "absorbed_light_that_frees_the_carrier_eV": {"HSE06": 4.67, "DD-r²SCAN": 5.27, "HISS": 5.21, "r²SCAN": 4.1}, "doubts_on_the_cross_section": "A value over 2.7e-14 cm² passes what s-wave scattering allows at 300 K, so it only shows that the capture is very fast.", "direct_multiphonon_cross_section_at_300_K_cm²": {"HSE06": 4.3e-14, "DD-r²SCAN": 3.3e-14, "HISS": 4.4e-14, "r²SCAN": 3.9e-14}, "its_range_among_the_hybrids_in_decades": 0.1, "in_HSE06": {"coupling_eV_per_u½Å": 0.033, "coupling_taken_at": "Ba_Hf–S_O(-1)", "Sommerfeld_factor_at_300_K": 1.0, "coefficient_at_300_K_cm³_per_s": 4.1e-07, "cross_section_cm²": {"150 K": 6.9e-14, "450 K": 3.1e-14}, "its_activation_energy_near_300_K_eV": -0.02}}, "hole_capture": {"reaction": "Ba_Hf–S_O(-1) + h⁺ → Ba_Hf–S_O(0)", "centre": "attractive", "energy_released_eV": {"HSE06": 3.43, "DD-r²SCAN": 3.79, "HISS": 4.06, "r²SCAN": 2.5}, "barrier_on_the_curves_eV": {"r²SCAN": 0.08}, "Marcus's_barrier_eV": {"HSE06": 0.13, "DD-r²SCAN": 0.19, "HISS": 0.21, "r²SCAN": 0.01}, "emitted_light_eV": {"HSE06": 1.05, "DD-r²SCAN": 1.31, "HISS": 1.36, "r²SCAN": 0.48}, "its_width_at_0_K_eV": {"HSE06": 0.53, "DD-r²SCAN": 0.54, "HISS": 0.57}, "absorbed_light_that_frees_the_carrier_eV": {"HSE06": 5.68, "DD-r²SCAN": 6.17, "HISS": 6.52}, "doubts_on_the_cross_section": "In r²SCAN the curves cross close to the minimum at which the coupling was taken, where a coupling that is linear in the move vanishes, so the cross-section may be off tenfold or more, mostly by being too small. With the coupling at Ba_Hf–S_O(0) instead, HSE06 gives 1.5e-18 cm², though that coupling may be another orbital's. An attractive centre often captures much faster through its hydrogen-like states.", "direct_multiphonon_cross_section_at_300_K_cm²": {"HSE06": 6.4e-17, "DD-r²SCAN": 3.2e-18, "HISS": 5.7e-18, "r²SCAN": 4.1e-15}, "its_range_among_the_hybrids_in_decades": 1.3, "in_HSE06": {"coupling_eV_per_u½Å": 0.036, "coupling_taken_at": "Ba_Hf–S_O(-1)", "Sommerfeld_factor_at_300_K": 15.0, "coefficient_at_300_K_cm³_per_s": 4.2e-10, "cross_section_cm²": {"150 K": 2e-17, "450 K": 1.9e-16}, "its_activation_energy_near_300_K_eV": 0.06}}, "agreement_between_methods": {"the_level_lies": {"in the gap's upper half": "HSE06, DD-r²SCAN, HISS and r²SCAN"}, "the_lower_barrier_on_the_curves_is": {"the electron's": "HSE06, DD-r²SCAN, HISS and r²SCAN"}, "the_electron's_capture_is": {"inverted": "HSE06, DD-r²SCAN and HISS", "not inverted": "r²SCAN"}, "the_hole's_capture_is": {"inverted": "HSE06, DD-r²SCAN, HISS and r²SCAN"}, "range_of_λ_among_the_hybrids_as_percent_of_its_mean": 11}, "atoms_in_HSE06": {"orbital_that_takes_the_carrier": "By Löwdin's projections at x = 0.5 and one k-point, which can make like atoms differ, it has 50% on S1 (mostly p), 27% on O1 (mostly p) and 7% on Ba1 (mostly p), and 1% on the half of the atoms that is furthest from the defect.", "bonds_and_near_distances_that_change_most_Å_from_0_to_-1": ["O1–S1 1.660 → 2.286", "Hf3–O1 2.365 → 2.158", "Hf3–S1 3.474 → 3.680", "Hf1–S1 2.924 → 2.735", "O11–Ba1 3.618 → 3.446", "Hf2–O1 2.333 → 2.195"], "columns": "atom | place at x = 0, in Å from the defect's middle | move to x = 1, in Å | moments at x = 0 and 1, in μB | Bader charges likewise", "nearest_atoms": ["Ba1 | -0.63 -1.41 0.10 | -0.04 -0.15 0.03 | 0.00 0.09 | 1.52 1.51", "S1 | 0.21 1.16 0.39 | -0.08 -0.18 -0.14 | 0.00 0.51 | -0.08 -0.77", "O1 | 0.81 2.70 0.42 | 0.31 0.33 -0.04 | 0.00 0.28 | -1.29 -1.23", "Hf1 | -0.36 1.00 -2.47 | 0.01 -0.02 0.03 | 0.00 0.01 | 2.72 2.71", "O2 | 1.48 -2.24 0.54 | 0.05 0.06 -0.03 | 0.00 0.00 | -1.35 -1.35", "O3 | -1.61 -2.93 -1.41 | -0.04 -0.04 -0.05 | 0.00 0.01 | -1.38 -1.38", "Hf2 | 2.54 1.29 -0.27 | -0.08 0.09 0.06 | 0.00 0.01 | 2.65 2.66", "O4 | -2.01 -2.96 1.47 | -0.06 -0.05 0.03 | 0.00 0.01 | -1.38 -1.38", "O5 | 1.48 1.92 -2.03 | 0.00 0.00 -0.05 | 0.00 0.01 | -1.38 -1.37", "O6 | -1.93 -0.06 -1.60 | -0.02 -0.05 0.01 | 0.00 0.00 | -1.40 -1.40", "O7 | 0.01 -0.74 2.52 | -0.01 -0.01 0.00 | 0.00 0.01 | -1.34 -1.33", "O8 | -2.47 -0.02 1.32 | -0.01 -0.03 0.00 | 0.00 0.00 | -1.40 -1.39", "O9 | 0.82 -0.60 -2.97 | 0.00 -0.01 -0.01 | 0.00 0.00 | -1.38 -1.38", "O10 | -1.85 2.48 1.42 | 0.00 -0.02 0.00 | 0.00 0.01 | -1.40 -1.40", "Hf3 | 1.72 3.52 2.44 | 0.00 -0.01 -0.05 | 0.00 0.01 | 2.77 2.76", "O11 | 0.38 -4.84 -0.45 | -0.01 0.04 0.02 | 0.00 0.00 | -1.38 -1.38"]}, "curves_in_HSE06": {"columns": "x | Q in u½Å | the cell's energy in eV above its own minimum, of Ba_Hf–S_O(0) | of Ba_Hf–S_O(-1). Brackets mark a point that the curve leaves out, as one charge's electrons are changing their state there or before it, and a dash one that wasn't obtained.", "points": ["-0.55 | -2.49 | 2.664 | –", "-0.44 | -1.97 | 1.451 | –", "-0.31 | -1.40 | 0.634 | –", "-0.20 | -0.92 | 0.244 | (2.564)", "0.00 | 0.00 | 0.000 | (1.968)", "0.25 | 1.13 | 0.238 | 1.150", "0.50 | 2.26 | 0.771 | 0.494", "0.75 | 3.40 | 1.423 | 0.116", "1.00 | 4.53 | 2.094 | 0.000", "1.27 | 5.75 | 2.791 | 0.117", "1.62 | 7.34 | 3.672 | 0.572", "1.99 | 9.01 | (4.715) | 1.402", "2.36 | 10.68 | (6.023) | 2.626"]}, "host_crystal": {"primitive_cell_Å": ["5.1136 0.0000 -0.0068", "0.0000 5.1816 0.0000", "-0.8647 0.0000 5.2237"], "supercell_matrix": [[-1, 2, -1], [1, 2, 1], [2, -1, -1]], "nearest_image_Å": 12.4, "means_over_directions_in_r²SCAN": {"optical_permittivity": 4.55, "static_permittivity": 17.6, "mean_longitudinal_optical_phonon_meV": 83}, "masses_of_one_band_and_valley_in_HSE06": {"electron": {"density_of_states": 1.6, "harmonic_mean": 1.3}, "hole": {"density_of_states": 3.1, "harmonic_mean": 2.7}}}, "notes_on_the_results": {"notes_with_values_in_HSE06_unless_they_name_another_method": ["In Ba_Hf–S_O(0), S has left its site.", "This Ba_Hf–S_O(-1) lies 0.23 eV above the lowest that was found at that charge, and so is metastable. The level between the two charges' lowest states is at 3.20 eV from the valence band's edge.", "In Ba_Hf–S_O(-1), S has left its site.", "Ba_Hf–S_O(-1) is never the lowest charge (a negative U), by at least 0.43 eV: 0 and -2 are equal at 2.78 eV from the valence band's edge.", "In HSE06, DD-r²SCAN and HISS the carrier changes its orbital on the defect between the minima. The curves keep to one orbital, so barriers beyond that change are less sure."]}, "run_times": ["HSE06 relaxation and search for lower electronic states in our DFT code, 4 runs (144 atoms): 30 to 36 s each on one H100.", "HSE06 in our DFT code: both charges' relaxations, the points of both curves, and the searches for lower electronic states (144 atoms): 237 s on one H100.", "HSE06 relaxation of the perfect supercell, and band edges in the primitive cell, in our DFT code (144 atoms): 19 s on one H200.", "HSE06 electron–phonon couplings with the band edges in our DFT code (144 atoms): 161 s on one H100.", "DD-r²SCAN in our DFT code: both charges' relaxations, the points of both curves, and the searches for lower electronic states (144 atoms): 356 s on one H100.", "DD-r²SCAN relaxation of the perfect supercell, and band edges in the primitive cell, in our DFT code (144 atoms): 17 s on one H200.", "HISS in our DFT code: both charges' relaxations, the points of both curves, and the searches for lower electronic states (144 atoms): 353 s on one H100.", "HISS relaxation of the perfect supercell, and band edges in the primitive cell, in our DFT code (144 atoms): 49 s on one H200.", "r²SCAN in our DFT code: both charges' relaxations, the points of both curves, and the searches for lower electronic states (144 atoms): 1,354 s on 32 vCPUs (Intel Xeon 6975P-C).", "r²SCAN relaxation of the perfect supercell, and band edges in the primitive cell, in our DFT code (144 atoms): 20 s on 32 vCPUs (AMD EPYC)."]}